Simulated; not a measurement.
{"series": "The residual resistivity of metals with Cu on sites of the host, about 6 for each 100 of all the crystal's sites", "what_changes": "the host", "about": "These values are gathered from the members' own records, and the series may have further members that aren't given here. A pair of members is compared in the methods that have both. The methods disagree on it if two put it in opposite orders, each by more than any stated margin, and it's otherwise too close to tell if one is within that margin. Signs are counted likewise. A percentage is null where the mean size is within the margin. Agreement between methods doesn't show that they're right.", "quantities": [{"quantity": "the residual resistivity, in µΩ·cm", "methods_and_checks": ["The Kubo–Greenwood formula on plane-wave DFT in VASP, with our own extrapolation from an added scattering rate η to none, in three random supercells of about 200 sites, with their atoms at rest after relaxations by a learned potential and then PBEsol. The cells' scatter leaves a value unsure by several per cent or more, in all the methods alike, so close members' order is unsure. We didn't calculate whether a crystal would hold so much disorder. We compared about 680 of our results with about 3 defects for each 100 sites, in PBEsol, with the dilute limit by another method and program, which they needn't match exactly. In hosts with ample carriers, about 530 defects with no spin gave a median of 0.99 times that limit, with four fifths between 0.78 and 1.22 times, and all between 0.3 and 2.5. Another 70 weak scatterers, whose limit is under 5 µΩ·cm, gave 0.8 to 2.3 times, and 34 that were run with spin 0.2 to 1.9. In semimetals and other hosts with few carriers, 46 gave 0.1 to 3.3 times. That leaves out the cases that we call unresolved and ten whose guests lay in another place, and no larger amount was compared. The functionals share these errors, so their spread is no bound on them. This method narrowly passed its lab check on crystals. r²SCAN (or PBEsol, for three with moments) was off by a factor of 1.32 on average, where our limit for passing is 1.35, against the measured residual resistivities of 21 crystals with 2 to 26% of vacancies or solutes. It gave 0.6 to 1.3 times the measured value, but 3.5 times for one nitride whose perfect crystal is unstable. It put in the right order all ten pairs that differ only in amount, and whose measured values differ by over 20%. None had interstitials or exchanged atoms, and none was of NiAl, TiN, Ru, Mo, Rh or Ir."], "members": [{"member": "Al (fcc), with 5.8 for each 100 of all its sites", "r²SCAN": 3.6, "PBEsol": 3.5, "LDA": 3.4}, {"member": "Ir (fcc), with 5.8 for each 100 of all its sites", "r²SCAN": 21.3, "PBEsol": 20.6, "LDA": 20.5}, {"member": "Mo (bcc), with 6.0 for each 100 of all its sites", "r²SCAN": 32.4, "PBEsol": 33.3, "LDA": 33.1}, {"member": "Rh (fcc), with 5.8 for each 100 of all its sites", "r²SCAN": 14.5, "PBEsol": 14.3, "LDA": 14.4}, {"member": "Ru (hcp), with 6.2 for each 100 of all its sites", "r²SCAN": 26.4, "PBEsol": 26.6, "LDA": 26.2}, {"member": "Ta (bcc), with 6.0 for each 100 of all its sites", "r²SCAN": 28.1, "PBEsol": 26.9, "LDA": 26.7}, {"member": "W (bcc), with 6.0 for each 100 of all its sites", "note": "Spin–orbit coupling, which these values lack, raised the resistivity of a lone defect of their sort by 17% in our other runs.", "r²SCAN": 41.4, "PBEsol": 39.3, "LDA": 38.1}], "agreement": {"margin": 2.0, "all methods": {"on_each_member's_sign": {"agree": 7, "disagree": 0}, "on_each_pair's_order": {"agree": 20, "disagree": 0, "too_close_to_tell": 1}}, "PBEsol against r²SCAN": {"on_each_member's_sign": {"agree": 7, "disagree": 0}, "on_each_pair's_order": {"agree": 20, "disagree": 0, "too_close_to_tell": 1}, "mean_difference": -0.457, "mean_absolute_difference_as_percent_of_the_mean_size": 3.2, "mean_absolute_difference_in_changes_between_members_as_percent_of_their_mean_size": 7.9}, "LDA against r²SCAN": {"on_each_member's_sign": {"agree": 7, "disagree": 0}, "on_each_pair's_order": {"agree": 20, "disagree": 0, "too_close_to_tell": 1}, "mean_difference": -0.757, "mean_absolute_difference_as_percent_of_the_mean_size": 4.0, "mean_absolute_difference_in_changes_between_members_as_percent_of_their_mean_size": 9.7}}}]}